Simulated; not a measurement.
{"material": "amorphous Zr₀.₇Sc₀.₃O₁.₁₃N₀.₄₈ on GaN", "family": "amorphous insulators on GaN and silicon carbide", "design": {"channel": "GaN", "host": "Zr", "guest": "Sc", "share": 0.3, "nitrogen": 0.3}, "what": "one cell of amorphous Zr₀.₇Sc₀.₃O₁.₁₃N₀.₄₈", "formula": "Sc12Zr28N20O44", "method": "Quenched from the melt with the learned potential PET-MAD, which also gave the vibrations, and relaxed with its cell in r²SCAN (our DFT code). The gap with vibrations is from one snapshot, so its difference from the gap at rest is noisy. A gap is at Γ. It passes over one filled level for every 20 anions, and up to as many empty ones that are spread over fewer than ten atoms. The optical permittivity is from r²SCAN in VASP.", "check_against_measurements": {"summary": "Barriers for holes were compared with 18 photoemission values from three groups, mostly of simple oxides on GaN. A change of insulator within one group's values was 0.63 eV off, against 1.03 eV for predicting no change, but among the metal oxides alone it was hardly better than predicting no change. Barriers for electrons failed the same check (1.6 eV off, no better than no change), and oxynitrides, the interface's own dipole and the other properties are unchecked.", "properties": {"barrier for holes": {"bar": "missed, with an error in a change of 0.63 eV, where 0.5 was allowed and predicting no change gives 1.03", "least_change_taken_as_resolved": "0.65 eV"}}, "failed": {"barrier for electrons": "an error in a change of 1.63 eV, against a bar of 0.50 and 1.60 for predicting no change"}}, "caveats": ["The hybrid's gaps of these glasses can miss those of real films by about 2 eV either way. Silica's is 9.9 eV against a measured 8.9 (Afanas'ev and Stesmans, 2000), and MgO's barriers on GaN are 2.3 eV for holes and 0.1 for electrons, against a measured 1.2 and 2.8 (Supardan and colleagues, 2019)."], "caution": "Some of these results are doubtful; see the notes after them.", "quench_ps": 14.4, "partly_crystallised": false, "density_g_cm3": 5.021, "optical_permittivity_zz": 5.646, "gap_ev": {"r2scan": 2.927, "hse06": 3.729, "dielectric_dependent_pbe0": 3.902, "dielectric_dependent_pbe0_with_vibrations": 3.916}, "cations": {"Sc": {"anions_around": 5.667, "median_bond_angstrom": 2.121}, "Zr": {"anions_around": 6.214, "median_bond_angstrom": 2.156}}, "largest_force_left_ev_angstrom": 0.048, "structure_from_learned_potential": {"lattice_angstrom": [[11.032, 0.0, 0.0], [0.0, 11.032, 0.0], [0.0, 0.0, 11.032]], "sites_fractional": [["Sc", 0.2972, 0.9527, 0.5845], ["O", 0.5772, 0.7636, 0.6076], ["O", 0.1827, 0.6642, 0.0025], ["Sc", 0.0432, 0.3081, 0.8457], ["Zr", 0.8457, 0.6769, 0.0502], ["N", 0.8356, 0.0899, 0.0523], ["N", 0.0211, 0.8921, 0.2332], ["Zr", 0.2845, 0.4058, 0.6034], ["N", 0.3977, 0.3411, 0.7482], ["O", 0.9334, 0.1342, 0.5356], ["O", 0.193, 0.0846, 0.4821], ["Zr", 0.2979, 0.2009, 0.3774], ["O", 0.686, 0.5149, 0.5939], ["N", 0.9772, 0.1318, 0.7849], ["Zr", 0.8806, 0.9481, 0.5682], ["Sc", 0.3952, 0.1463, 0.7791], ["Zr", 0.3359, 0.6435, 0.129], ["O", 0.3017, 0.8485, 0.4315], ["Sc", 0.0976, 0.133, 0.6416], ["Zr", 0.5715, 0.3799, 0.6675], ["O", 0.3864, 0.5998, 0.8819], ["Sc", 0.2096, 0.1267, 0.0639], ["Zr", 0.6214, 0.4001, 0.1471], ["O", 0.551, 0.8221, 0.3653], ["N", 0.7736, 0.7865, 0.187], ["O", 0.0607, 0.2478, 0.0252], ["O", 0.4625, 0.4846, 0.0674], ["Zr", 0.9319, 0.0076, 0.92], ["N", 0.7984, 0.8299, 0.6874], ["O", 0.9985, 0.411, 0.1993], ["O", 0.248, 0.0648, 0.7206], ["O", 0.7643, 0.3284, 0.2648], ["Zr", 0.0501, 0.0245, 0.3497], ["Zr", 0.4751, 0.9105, 0.9994], ["N", 0.6593, 0.2597, 0.7934], ["Zr", 0.0889, 0.5039, 0.0541], ["N", 0.6777, 0.2801, 0.5255], ["N", 0.9381, 0.5101, 0.9517], ["Zr", 0.9083, 0.2548, 0.1356], ["Sc", 0.7431, 0.6863, 0.5742], ["O", 0.7651, 0.3233, 0.0197], ["Sc", 0.9097, 0.7185, 0.7922], ["Zr", 0.3973, 0.473, 0.3421], ["Zr", 0.1178, 0.7187, 0.5792], ["Zr", 0.6276, 0.9145, 0.7247], ["O", 0.191, 0.4269, 0.9126], ["Zr", 0.0977, 0.4789, 0.3358], ["N", 0.502, 0.7491, 0.0951], ["N", 0.8549, 0.9123, 0.3992], ["Zr", 0.7789, 0.4426, 0.8735], ["Zr", 0.7325, 0.4537, 0.4202], ["Sc", 0.5175, 0.1253, 0.2049], ["Zr", 0.6729, 0.1465, 0.9576], ["N", 0.924, 0.1317, 0.2728], ["O", 0.156, 0.5366, 0.6192], ["O", 0.6883, 0.5608, 0.0776], ["O", 0.4188, 0.2328, 0.5367], ["N", 0.9339, 0.8168, 0.9579], ["N", 0.229, 0.3701, 0.4228], ["O", 0.7095, 0.0451, 0.5934], ["O", 0.4321, 0.0545, 0.366], ["O", 0.1843, 0.1295, 0.2473], ["N", 0.4202, 0.5166, 0.5318], ["O", 0.9972, 0.656, 0.1564], ["N", 0.4019, 0.6573, 0.3108], ["O", 0.9234, 0.4067, 0.4481], ["O", 0.0639, 0.6487, 0.4087], ["Zr", 0.2663, 0.7271, 0.8264], ["N", 0.5895, 0.4913, 0.3062], ["O", 0.2598, 0.8083, 0.1715], ["Zr", 0.5668, 0.6351, 0.9397], ["Zr", 0.3951, 0.8742, 0.2825], ["O", 0.5258, 0.0447, 0.8694], ["O", 0.9268, 0.6282, 0.6264], ["O", 0.4335, 0.2851, 0.2751], ["O", 0.1054, 0.9949, 0.0025], ["O", 0.7585, 0.0324, 0.825], ["O", 0.5533, 0.2423, 0.0686], ["O", 0.6202, 0.0053, 0.1002], ["O", 0.6682, 0.0971, 0.331], ["O", 0.7549, 0.6415, 0.8727], ["O", 0.0919, 0.737, 0.7654], ["Sc", 0.8145, 0.2008, 0.4026], ["Zr", 0.3676, 0.3941, 0.922], ["O", 0.5908, 0.4812, 0.8347], ["N", 0.8874, 0.3646, 0.7434], ["O", 0.4761, 0.0055, 0.6293], ["N", 0.2311, 0.5029, 0.2058], ["Zr", 0.805, 0.1926, 0.7005], ["O", 0.0657, 0.9029, 0.5616], ["Zr", 0.0952, 0.825, 0.0805], ["Sc", 0.615, 0.6881, 0.2544], ["Zr", 0.431, 0.7074, 0.5073], ["Sc", 0.92, 0.7484, 0.3158], ["N", 0.298, 0.7602, 0.6407], ["O", 0.7742, 0.6386, 0.3977], ["O", 0.1237, 0.3088, 0.6738], ["O", 0.3243, 0.2114, 0.9452], ["Sc", 0.9849, 0.4532, 0.6128], ["O", 0.5668, 0.8058, 0.8632], ["O", 0.3831, 0.0161, 0.1318], ["Zr", 0.7889, 0.9746, 0.2144], ["Zr", 0.5618, 0.1188, 0.4959], ["O", 0.3169, 0.8707, 0.9135]]}, "structure_after_r2scan": {"lattice_angstrom": [[10.991, 0.002, -0.309], [0.002, 11.042, 0.111], [-0.309, 0.111, 11.123]], "sites_fractional": [["Sc", 0.2959, 0.948, 0.5887], ["O", 0.5738, 0.7693, 0.5935], ["O", 0.1913, 0.664, 0.0087], ["Sc", 0.0525, 0.2924, 0.8466], ["Zr", 0.8455, 0.6791, 0.0488], ["N", 0.8295, 0.086, 0.0532], ["N", 0.0518, 0.8736, 0.2559], ["Zr", 0.2799, 0.4012, 0.6043], ["N", 0.3961, 0.337, 0.751], ["O", 0.9288, 0.1323, 0.5362], ["O", 0.1923, 0.0823, 0.4831], ["Zr", 0.2906, 0.1995, 0.3754], ["O", 0.6821, 0.5153, 0.5945], ["N", 0.9783, 0.1207, 0.7833], ["Zr", 0.8755, 0.9472, 0.5665], ["Sc", 0.3887, 0.1444, 0.7828], ["Zr", 0.3478, 0.6469, 0.1351], ["O", 0.3353, 0.8574, 0.4401], ["Sc", 0.0942, 0.1278, 0.6406], ["Zr", 0.5666, 0.3782, 0.6642], ["O", 0.3843, 0.5939, 0.8642], ["Sc", 0.2107, 0.119, 0.068], ["Zr", 0.626, 0.4058, 0.1441], ["O", 0.5917, 0.8757, 0.2952], ["N", 0.7826, 0.7888, 0.1812], ["O", 0.0534, 0.2315, 0.0225], ["O", 0.4591, 0.4912, 0.0625], ["Zr", 0.9293, 0.0061, 0.9272], ["N", 0.798, 0.8284, 0.6858], ["O", 0.0144, 0.4016, 0.1924], ["O", 0.246, 0.0576, 0.7196], ["O", 0.7712, 0.3364, 0.2609], ["Zr", 0.0471, 0.0148, 0.3566], ["Zr", 0.4746, 0.912, 0.997], ["N", 0.6636, 0.2613, 0.7885], ["Zr", 0.0905, 0.5056, 0.0527], ["N", 0.6825, 0.2824, 0.5284], ["N", 0.9394, 0.5241, 0.9479], ["Zr", 0.9105, 0.2454, 0.1358], ["Sc", 0.7401, 0.6859, 0.5712], ["O", 0.7689, 0.3252, 0.0181], ["Sc", 0.9081, 0.7127, 0.7983], ["Zr", 0.3996, 0.47, 0.347], ["Zr", 0.1023, 0.713, 0.5878], ["Zr", 0.6278, 0.9179, 0.7246], ["O", 0.1922, 0.421, 0.9272], ["Zr", 0.097, 0.4811, 0.3359], ["N", 0.5063, 0.744, 0.0827], ["N", 0.8555, 0.9067, 0.3971], ["Zr", 0.7812, 0.4413, 0.8705], ["Zr", 0.7295, 0.4535, 0.424], ["Sc", 0.5081, 0.1368, 0.2008], ["Zr", 0.6705, 0.1492, 0.9569], ["N", 0.9127, 0.122, 0.2753], ["O", 0.1538, 0.5314, 0.623], ["O", 0.6895, 0.5659, 0.0805], ["O", 0.4251, 0.242, 0.537], ["N", 0.9347, 0.8156, 0.9586], ["N", 0.2227, 0.3662, 0.4244], ["O", 0.7086, 0.0427, 0.5916], ["O", 0.4306, 0.0641, 0.3621], ["O", 0.176, 0.1293, 0.2469], ["N", 0.4178, 0.5099, 0.5339], ["O", 0.0, 0.651, 0.1607], ["N", 0.4318, 0.6737, 0.3217], ["O", 0.9202, 0.4039, 0.4493], ["O", 0.0565, 0.6433, 0.4174], ["Zr", 0.2644, 0.7283, 0.83], ["N", 0.5864, 0.4839, 0.3026], ["O", 0.2761, 0.8121, 0.1676], ["Zr", 0.563, 0.6347, 0.9312], ["Zr", 0.4088, 0.8806, 0.2847], ["O", 0.5243, 0.0467, 0.8692], ["O", 0.9219, 0.623, 0.6305], ["O", 0.4164, 0.2883, 0.2695], ["O", 0.1047, 0.9859, 0.0148], ["O", 0.7542, 0.0333, 0.8258], ["O", 0.5469, 0.2553, 0.0598], ["O", 0.6102, 0.0204, 0.095], ["O", 0.6603, 0.1159, 0.3313], ["O", 0.7489, 0.6433, 0.8722], ["O", 0.0877, 0.7313, 0.7708], ["Sc", 0.8177, 0.2091, 0.3977], ["Zr", 0.3712, 0.3872, 0.9245], ["O", 0.5916, 0.4779, 0.8343], ["N", 0.8945, 0.3603, 0.7515], ["O", 0.4761, 0.0093, 0.6289], ["N", 0.2408, 0.5204, 0.2273], ["Zr", 0.8036, 0.1925, 0.6993], ["O", 0.0622, 0.9013, 0.558], ["Zr", 0.0995, 0.8181, 0.095], ["Sc", 0.6255, 0.6948, 0.2479], ["Zr", 0.4202, 0.7001, 0.5207], ["Sc", 0.9227, 0.7484, 0.3161], ["N", 0.286, 0.7577, 0.6427], ["O", 0.7659, 0.6416, 0.3968], ["O", 0.124, 0.3024, 0.675], ["O", 0.3138, 0.2062, 0.9408], ["Sc", 0.984, 0.4475, 0.6166], ["O", 0.5592, 0.8083, 0.8559], ["O", 0.3802, 0.0193, 0.1285], ["Zr", 0.7583, 0.9706, 0.2253], ["Zr", 0.5616, 0.1255, 0.4947], ["O", 0.3155, 0.8772, 0.9077]]}, "notes_on_the_results": {"known_limit": "Against 12 measured cases on GaN and SiC, ten of this method's conduction edges were within about 0.8 eV, as often high as low. MgO's was about 3 eV too low, and that of an oxide of Al and Ti 1.5 eV too high. So a change in the barrier for electrons between insulators was no better than predicting none. "}, "run_times": ["r²SCAN and HSE06 on the channel's crystal in our DFT code (4 atoms): 11 s on 16 vCPUs (Intel Xeon).", "melt, quench and vibrations of the glass with PET-MAD, 6 runs (104 atoms): 1,438 to 1,556 s each on 4 vCPUs (AMD EPYC).", "r²SCAN relaxation of the glass in our DFT code, 6 runs (104 atoms): 113 to 595 s each on 16 vCPUs (AMD EPYC, Intel Xeon).", "levels of the glass in our DFT code, once with HSE06 and twice with dielectric-dependent PBE0, 6 runs (104 atoms): 227 to 418 s each on 16 vCPUs (AMD EPYC, Intel Xeon).", "melt and quench of the insulator on the channel with PET-MAD, 10 runs (288 atoms): 774 to 1,894 s each on 16 vCPUs (AMD EPYC).", "r²SCAN relaxation of the stack in our DFT code, 10 runs (378 atoms): 366 to 869 s each on 16 vCPUs (AMD EPYC, Intel Xeon)."]}